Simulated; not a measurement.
{"formula": "Sr2Rh3Sb", "space_group": "P6_3/mmc", "property": "plasma frequency and Fermi velocity", "method": {"name": "r²SCAN", "program": "The DFT code and BoltzTraP2 26.3.1", "known_error": "In our tests on 28 metals, its plasma frequencies missed the measured ones by 13% in the median and were mostly too high, most of all in the magnets Fe and FeSn, at 1.7 and 2.6 times the measured."}, "notes": ["BoltzTraP2 interpolated the bands from 3200 irreducible k-points. The sums over the Fermi surface are at 300 K, without spin–orbit coupling. The plasma frequency is Drude's, unscreened. All electrons are taken to have one mean free path λ, which isn't calculated. Correlations that make electrons heavier are left out."], "structure": {"cell": {"a": 5.752, "c": 8.562}, "sites": [["Sr", "4f", "1/3", "2/3", 0.0705], ["Rh", "6h", 0.8266, 0.6532, 0.25], ["Sb", "2a", 0, 0, 0]], "relaxed_in": "r²SCAN", "starting_structure": "a calculated one from the Alexandria database"}, "values": {"plasma_frequency_eV": 2.79, "rms_fermi_velocity_1e5_m_per_s": 3.14, "resistivity_times_mean_free_path_1e-16_ohm_m2": 21.9, "lowest_plasma_frequency_eV": 2.49, "highest_plasma_frequency_eV": 3.32, "resistivity_times_mean_free_path_along_best_axis_1e-16_ohm_m2": 15.7, "resistivity_times_mean_free_path_along_worst_axis_1e-16_ohm_m2": 27.2}, "ground_state": {"method": "r²SCAN", "program": "dft", "energy_above_hull_meV_per_atom": 98, "magnetic_order": "none"}, "notes_on_the_results": {"notes": ["The plasma frequency is 2.49 eV in the ab plane and 3.32 along c, with a root mean square of 2.79. On their own k-mesh, these sums have 0.62 states per eV and atom at the Fermi level.", "The resistivity times λ is 27.2 × 10⁻¹⁶ Ω m² in the ab plane and 15.7 along c, with a harmonic mean of 21.9."]}, "run_times": {"this_property": ["r²SCAN single point with band energies (12 atoms, 245 k-points, bands at 40 k-points): 35 s on 4 vCPUs (Intel Xeon).", "r²SCAN single point with band energies, 13 runs (12 atoms, 245 k-points): from 10 s (bands at 95 k-points) to 50 s (bands at 1,067 k-points) on 16 vCPUs, summing to 6.7 min.", "BoltzTraP2, band interpolation and Boltzmann transport, 5 runs (12 atoms, 7 bands): from 2 s (40 irreducible k-points) to 13 s (1,224 irreducible k-points) on 4 vCPUs (AMD EPYC), summing to 25 s.", "BoltzTraP2, band interpolation and Boltzmann transport (12 atoms, 7 bands, 3,200 irreducible k-points): 61 s on 32 vCPUs (Intel Xeon).", "Together these used 2.4 vCPU-hours."]}}